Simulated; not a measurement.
{"material": "amorphous SiO₂/largely crystalline HfO₂ with an oxide layer of 75% Tl and 25% Ti", "family": "dipole layers between amorphous silica and largely crystalline hafnia", "design": {"dopant": "Tl", "codopant": "Ti", "share": 25}, "added_cations_1e14_per_cm2": {"Ti": 1.81, "Tl": 5.44}, "method": "Learned potentials made this structure. NEP89 quenched the two films, and PET-MAD relaxed them, and then, with every mass set to 25 u, melted the middle of the stack at 5000 K, held it at 3200 K for 4.5 ps, cooled it to 1400 K in 9 ps and then to 100 K, and relaxed it. r²SCAN at 500 eV (PAW, Γ point, dipole correction) then relaxed it for up to 12 steps, towards 0.12 eV/Å. Atoms tagged 0 stayed where the potentials put them, and those tagged 2 moved as one body. The undoped stacks' and crystalline oxides' values were calculated beforehand in the DFT code, with the same PAW files. A threshold shift is the vacuum step of a blank, which is the same stack with a layer of HfO₂, less this stack's.", "check_against_measurements": "This method missed its check: for six elements, differences between mean shifts were 0.32 V off, where 0.25 was allowed and predicting no change gives 0.44. That supports a large change's direction, and not its size. The other quantities are unchecked. Measured with Ti alone, in other stacks: about +0.25 V for 1 nm of its oxide (Maeng et al., Applied Physics Letters 96, 082905, 2010). No measured shift was compared for Tl.", "limits": "There is no silicon channel, gate metal or fixed charge, and the layer was put at the interface by hand. The potentials have no explicit long-range electrostatics. PET-MAD's energies favour large dipoles more than r²SCAN's do, so it probably exaggerates differences between layers. The slab's free faces can set its gap. The melt's height is fixed by an assumed volume for each oxide, which the added thickness mostly repeats.", "note": "This is one small glass. Its step scatters from glass to glass by 0.6 to 1.2 V, depending on the layer, so only the mean of many is a prediction. A state's shares are as the DFT code divides it among the atoms, and another division would give other shares.", "zero_of_the_shifts": "The blank only adds HfO₂ to HfO₂, which should shift nothing, yet its vacuum step lies 0.26 ± 0.05 V from that of the stack with no layer, for an unknown cause. So the zero of these shifts is unsure by about that much, and those from the blank were mostly more negative than the measured ones.", "threshold_shift_of_all_cells_V": {"mean": -0.962, "standard_error": 0.072, "cells": 125, "mean_from_the_stack_with_no_layer": -0.69}, "r2SCAN": {"vacuum_step_hafnia_less_silica_eV": -0.604, "slab_gap_eV": 3.561, "highest_filled_state_shares": {"Si": 0.01, "O": 0.62, "Hf": 0.02, "Tl": 0.34, "Ti": 0.02}, "lowest_empty_state_shares": {"Si": 0.02, "O": 0.36, "Hf": 0.02, "Tl": 0.54, "Ti": 0.06}, "threshold_shift_V": -0.017, "largest_force_left_eV_per_angstrom": 0.107, "dopants": {"Ti": {"effective_coordination_number": 4.34, "oxygen_bond_angstrom": 1.871, "share_of_its_oxygens_on_Si": 0.12, "share_of_its_oxygens_on_Hf": 0.75}, "Tl": {"effective_coordination_number": 4.05, "oxygen_bond_angstrom": 2.641, "share_of_its_oxygens_on_Si": 0.55, "share_of_its_oxygens_on_Hf": 0.5}}, "Si_O_Si_bridges": 46, "oxygens_on_one_Si": 5, "O_O_bonds": 0}, "structure_from_the_learned_potentials": {"cell_angstrom": [10.5, 10.5, 29.0], "elements": "Si O O Si Si O O O O Si O O O Si O Si O Si O O O O Si O Si Si Si Si O O Si O O O Si Si Si Si O O O O Si O O O Si O O O O O O O O Si O O O O O O O O O Si O Si O Si O Si O O O Hf O O Hf O Hf Hf Hf O O Hf Hf O Hf O O O Hf O Hf O O O O O Hf Hf O O Hf O Hf O O O O O O Hf Hf O O Hf O O O O O Hf O Hf O O O Hf O Hf O O O Hf Hf O O Hf O O O O Tl O Tl O O O Tl O Ti Tl Ti Tl O O Tl", "tags": "011110101110101011011100011100110011010010000101001111111101111000100001212211212121211222211211112122212211112111122122121122222212211212112121111111111111111", "positions_angstrom": [[6.169, 8.598, 8.432], [0.897, 10.416, 11.127], [9.762, 3.252, 9.421], [9.915, 9.986, 10.723], [7.789, 6.07, 12.02], [3.147, 6.063, 6.673], [2.998, 5.405, 11.123], [7.966, 6.501, 5.93], [5.428, 8.055, 9.782], [7.927, 8.856, 12.839], [8.329, 7.288, 13.086], [3.481, 0.656, 8.093], [4.471, 6.125, 16.211], [1.668, 5.991, 7.363], [6.146, 6.323, 11.829], [1.436, 3.488, 6.064], [2.24, 9.495, 13.187], [1.828, 0.319, 12.349], [7.749, 8.847, 8.624], [1.833, 3.809, 12.868], [5.092, 1.315, 10.104], [1.683, 7.479, 11.572], [9.06, 3.06, 6.41], [9.16, 4.525, 7.054], [2.323, 1.757, 8.281], [9.798, 4.192, 10.712], [3.33, 5.887, 15.096], [1.75, 6.254, 10.467], [2.502, 4.258, 5.051], [5.231, 5.897, 5.273], [8.775, 7.814, 9.361], [8.339, 4.805, 11.0], [0.892, 1.212, 8.802], [1.892, 6.64, 8.843], [5.593, 7.791, 11.377], [0.503, 2.943, 13.203], [6.396, 6.218, 6.417], [2.707, 7.985, 12.766], [6.425, 4.864, 7.354], [9.197, 1.808, 7.443], [9.099, 9.686, 12.071], [5.918, 7.503, 7.273], [6.14, 3.351, 6.777], [2.119, 2.193, 6.728], [5.834, 2.175, 7.847], [2.896, 2.67, 9.541], [3.899, 4.96, 5.7], [4.169, 8.024, 12.11], [10.445, 3.09, 5.469], [4.702, 3.563, 6.028], [2.73, 7.178, 14.193], [3.138, 0.99, 11.716], [0.401, 5.361, 10.614], [10.072, 3.099, 11.891], [7.837, 4.914, 13.357], [3.824, 2.091, 10.768], [4.258, 3.291, 11.774], [9.142, 0.713, 9.961], [7.493, 2.953, 5.895], [3.866, 4.976, 13.807], [8.172, 7.173, 10.68], [10.064, 8.721, 9.748], [1.068, 1.391, 13.29], [9.209, 6.753, 8.261], [0.376, 6.528, 6.443], [5.028, 0.92, 8.511], [6.538, 8.971, 11.987], [9.854, 1.72, 8.926], [5.696, 10.062, 8.011], [9.309, 6.097, 6.813], [1.32, 4.409, 7.424], [3.253, 4.426, 12.412], [7.34, 10.203, 22.131], [8.499, 2.86, 17.969], [2.086, 2.468, 23.897], [5.59, 3.839, 22.422], [2.095, 5.315, 16.03], [9.209, 1.187, 20.129], [3.842, 6.423, 23.524], [0.505, 0.912, 18.292], [2.09, 3.838, 22.424], [5.573, 9.962, 18.358], [9.089, 9.09, 22.424], [0.37, 8.983, 18.395], [5.592, 5.278, 23.948], [7.426, 2.515, 19.733], [0.261, 7.5, 19.74], [7.338, 7.678, 21.94], [0.342, 6.424, 23.524], [0.337, 7.676, 21.94], [9.09, 7.719, 23.897], [5.572, 8.79, 20.28], [2.144, 10.268, 18.878], [5.591, 0.028, 23.947], [1.97, 5.036, 18.14], [2.075, 1.232, 20.22], [3.708, 3.983, 18.184], [9.133, 3.733, 20.249], [2.087, 7.718, 23.899], [6.084, 2.858, 17.923], [2.089, 9.088, 22.426], [7.341, 6.424, 23.523], [3.834, 7.676, 21.941], [0.544, 3.663, 18.176], [0.34, 1.175, 23.522], [0.34, 10.202, 22.134], [0.364, 2.346, 19.81], [5.594, 3.394, 20.345], [9.11, 5.094, 16.245], [2.074, 8.9, 20.341], [0.336, 2.426, 21.938], [5.232, 6.363, 19.211], [9.075, 6.359, 19.842], [9.21, 4.846, 18.303], [7.213, 7.259, 19.704], [9.09, 0.028, 23.948], [3.833, 2.426, 21.938], [5.57, 4.813, 17.563], [0.341, 4.954, 22.135], [2.09, 0.027, 23.948], [2.084, 3.738, 20.238], [5.587, 2.469, 23.893], [6.563, 4.608, 15.843], [3.846, 7.607, 19.843], [2.092, 5.276, 23.949], [3.84, 1.175, 23.522], [9.087, 2.469, 23.893], [3.84, 4.953, 22.134], [5.587, 7.719, 23.896], [9.09, 3.84, 22.422], [7.298, 5.533, 18.381], [7.34, 1.176, 23.52], [3.839, 10.202, 22.134], [9.053, 8.818, 20.271], [10.18, 3.268, 14.515], [5.589, 9.09, 22.423], [3.777, 2.598, 19.782], [7.335, 2.428, 21.937], [8.552, 0.326, 16.974], [9.185, 10.245, 18.769], [9.091, 5.278, 23.948], [0.26, 6.242, 18.033], [7.341, 4.955, 22.132], [7.212, 8.572, 18.229], [1.386, 2.282, 16.136], [4.018, 0.862, 18.75], [6.915, 7.459, 15.739], [6.992, 0.654, 19.134], [3.718, 8.882, 18.262], [5.896, 0.342, 16.61], [9.84, 10.344, 15.057], [2.204, 6.437, 19.579], [8.11, 4.161, 15.022], [5.574, 0.405, 14.189], [7.277, 1.679, 16.853], [0.033, 6.963, 15.566], [7.69, 9.576, 14.249], [7.601, 2.294, 15.18], [7.199, 2.632, 12.073]]}, "structure_after_r2SCAN": {"cell_angstrom": [10.5, 10.5, 29.0], "elements": "Si O O Si Si O O O O Si O O O Si O Si O Si O O O O Si O Si Si Si Si O O Si O O O Si Si Si Si O O O O Si O O O Si O O O O O O O O Si O O O O O O O O O Si O Si O Si O Si O O O Hf O O Hf O Hf Hf Hf O O Hf Hf O Hf O O O Hf O Hf O O O O O Hf Hf O O Hf O Hf O O O O O O Hf Hf O O Hf O O O O O Hf O Hf O O O Hf O Hf O O O Hf Hf O O Hf O O O O Tl O Tl O O O Tl O Ti Tl Ti Tl O O Tl", "tags": "011110101110101011011100011100110011010010000101001111111101111000100001212211212121211222211211112122212211112111122122121122222212211212112121111111111111111", "positions_angstrom": [[6.169, 8.598, 8.432], [0.887, 10.452, 11.084], [9.784, 3.257, 9.406], [9.916, 9.994, 10.689], [7.758, 6.129, 11.941], [3.147, 6.063, 6.673], [2.978, 5.457, 11.106], [7.966, 6.501, 5.93], [5.386, 8.073, 9.749], [7.893, 8.92, 12.793], [8.242, 7.345, 13.066], [3.481, 0.656, 8.093], [4.357, 6.317, 16.115], [1.668, 5.991, 7.363], [6.114, 6.38, 11.754], [1.436, 3.488, 6.064], [2.208, 9.566, 13.144], [1.789, 0.388, 12.312], [7.749, 8.847, 8.624], [1.814, 3.834, 12.795], [5.077, 1.327, 10.099], [1.641, 7.544, 11.505], [9.06, 3.06, 6.41], [9.16, 4.525, 7.054], [2.323, 1.757, 8.281], [9.748, 4.238, 10.67], [3.244, 5.973, 15.007], [1.719, 6.28, 10.456], [2.502, 4.258, 5.051], [5.231, 5.897, 5.273], [8.796, 7.837, 9.34], [8.29, 4.863, 10.887], [0.892, 1.212, 8.802], [1.892, 6.64, 8.843], [5.554, 7.847, 11.343], [0.465, 3.013, 13.164], [6.396, 6.218, 6.417], [2.659, 8.064, 12.687], [6.425, 4.864, 7.354], [9.197, 1.808, 7.443], [9.109, 9.679, 12.03], [5.918, 7.503, 7.273], [6.14, 3.351, 6.777], [2.119, 2.193, 6.728], [5.834, 2.175, 7.847], [2.901, 2.705, 9.507], [3.899, 4.96, 5.7], [4.134, 8.102, 12.066], [10.445, 3.09, 5.469], [4.702, 3.563, 6.028], [2.658, 7.233, 14.086], [3.097, 1.065, 11.69], [0.372, 5.394, 10.599], [9.999, 3.178, 11.883], [7.822, 4.967, 13.219], [3.822, 2.137, 10.745], [4.257, 3.343, 11.741], [9.126, 0.715, 9.94], [7.493, 2.953, 5.895], [3.827, 5.019, 13.778], [8.209, 7.229, 10.672], [10.087, 8.749, 9.689], [0.995, 1.448, 13.238], [9.209, 6.753, 8.261], [0.376, 6.528, 6.443], [5.028, 0.92, 8.511], [6.518, 9.029, 11.912], [9.854, 1.72, 8.926], [5.696, 10.062, 8.011], [9.309, 6.097, 6.813], [1.32, 4.409, 7.424], [3.238, 4.464, 12.377], [7.25, 10.58, 21.885], [8.368, 3.206, 17.699], [1.996, 2.845, 23.65], [5.501, 4.216, 22.175], [2.0, 5.406, 15.905], [9.091, 1.531, 19.893], [3.752, 6.8, 23.278], [0.389, 1.218, 18.078], [2.0, 4.215, 22.177], [5.487, 10.268, 18.147], [9.0, 9.466, 22.178], [0.264, 9.29, 18.134], [5.503, 5.655, 23.701], [7.335, 2.843, 19.488], [0.182, 7.842, 19.508], [7.249, 8.055, 21.694], [0.252, 6.802, 23.278], [0.247, 8.054, 21.693], [9.0, 8.096, 23.651], [5.475, 9.148, 20.039], [2.059, 10.602, 18.621], [5.502, 0.405, 23.7], [1.88, 5.299, 18.067], [1.992, 1.584, 19.954], [3.624, 4.254, 17.989], [9.033, 4.072, 19.998], [1.997, 8.095, 23.653], [5.966, 3.114, 17.714], [1.999, 9.466, 22.179], [7.252, 6.801, 23.277], [3.745, 8.054, 21.694], [0.428, 3.954, 17.967], [0.25, 1.552, 23.275], [0.25, 10.579, 21.887], [0.252, 2.656, 19.578], [5.509, 3.764, 20.093], [9.035, 5.441, 16.041], [1.985, 9.274, 20.091], [0.246, 2.803, 21.691], [5.14, 6.681, 19.045], [8.994, 6.712, 19.609], [9.126, 5.18, 18.082], [7.132, 7.584, 19.499], [9.0, 0.404, 23.701], [3.744, 2.803, 21.692], [5.487, 5.079, 17.425], [0.252, 5.33, 21.888], [2.001, 0.404, 23.702], [1.995, 4.094, 19.98], [5.498, 2.846, 23.646], [6.497, 4.868, 15.693], [3.758, 7.951, 19.61], [2.003, 5.653, 23.703], [3.751, 1.552, 23.276], [8.997, 2.846, 23.647], [3.75, 5.33, 21.888], [5.498, 8.096, 23.649], [9.0, 4.217, 22.175], [7.207, 5.855, 18.187], [7.251, 1.553, 23.274], [3.75, 10.579, 21.888], [8.975, 9.166, 20.049], [10.19, 3.385, 14.493], [5.5, 9.467, 22.177], [3.71, 2.902, 19.555], [7.246, 2.806, 21.691], [8.462, 0.643, 16.746], [9.074, 10.566, 18.548], [9.001, 5.655, 23.701], [0.215, 6.533, 17.848], [7.251, 5.332, 21.885], [7.156, 8.888, 18.02], [1.464, 2.6, 16.011], [3.963, 1.154, 18.574], [6.773, 7.686, 15.624], [6.914, 0.974, 18.883], [3.628, 9.197, 18.006], [5.79, 0.615, 16.388], [9.849, 10.453, 15.0], [2.118, 6.788, 19.421], [8.04, 4.375, 14.93], [5.444, 0.439, 14.018], [7.159, 1.952, 16.626], [0.045, 7.2, 15.365], [7.65, 9.718, 14.156], [7.475, 2.526, 14.938], [7.235, 2.612, 12.143]]}, "run_times": ["melt and quench of 2 cells with the learned potential PET-MAD, 64 runs (159 atoms): 1,997 to 5,311 s each on 4 vCPUs (AMD EPYC, Intel Xeon).", "r²SCAN relaxation, 125 runs (159 atoms): 112 to 1,273 s each on 16 vCPUs (AMD EPYC, Intel Xeon).", "HSE06 single point, 4 runs (159 atoms): 459 to 720 s each on 16 vCPUs (AMD EPYC)."]}